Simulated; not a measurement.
{"series": "(CH3)3CNH2* + O* → CH3C(CH2)(CH3)NH2* + OH* on Ru(0001)", "what_changes": "the layer that covers the face", "about": "These values are gathered from the members' own records, and the series may have further members that aren't given here. A pair of members is compared in the methods that have both. The methods disagree on it if two put it in opposite orders, each by more than any stated margin, and it's otherwise too close to tell if one is within that margin. Signs are counted likewise. A percentage is null where the mean size is within the margin. Agreement between methods doesn't show that they're right.", "quantities": [{"quantity": "the top above the reactants, in eV", "methods_and_checks": ["Plane-wave PAW DFT. rev-vdW-DF2 made the structures and vibrations, from starts that learned potentials proposed, and r²SCAN+rVV10, optB88-vdW and RPBE are single points on those structures. optB88-vdW is close kin to rev-vdW-DF2, so their agreement shows little. RPBE has no dispersion, so it binds large fragments too weakly, to the slab and to each other. A star marks what is adsorbed. Energies are electronic, with no zero-point energy unless they say so. PET-MAD ran with D3 dispersion. A covered cell keeps its whole layer, and no barrier to getting through that is counted. Against 15 barriers of small molecules on Ru, Rh, Ir and NiAl, derived from measurements (three are those of functionals that match molecular beams, one of them RPBE), the mean absolute error was 0.41 eV (46% of the mean size) in rev-vdW-DF2, 0.50 (55%) in r²SCAN+rVV10, 0.35 (39%) in optB88-vdW and 0.16 (18%) in RPBE. On average rev-vdW-DF2 put the 7 from the gas 0.56 eV (77%) too low, the 5 splittings on the surface 0.29 eV (31%) too low and the 3 recombinations 0.28 eV (22%) too high. In rev-vdW-DF2, 29 differences between them of over 0.2 eV (0.87 on average) were 58% off, and 86% had the right sign. So rev-vdW-DF2 missed our pass mark (0.2 eV and 25%, with differences under 50% off and 85% right in sign). RPBE met it. Trends between faces are barely tested. No measured case had a halogen, a precursor or a large ligand, or was on Mo or a silicide. That check is of clean faces. Among spectators only two values were checked, water's binding among O on Ru and CO's barrier to burning among O on Rh (with 0.44 of a layer, against the measured 0.5), and the mean absolute error was 0.18 eV (20% of the mean size) in rev-vdW-DF2, 0.33 (37%) in r²SCAN+rVV10, 0.18 (21%) in optB88-vdW and 0.27 (30%) in RPBE. These are too few for a pass."], "members": [{"member": "none", "rev-vdW-DF2": 1.46, "r²SCAN+rVV10": 1.55, "optB88-vdW": 1.57, "RPBE": 1.68}, {"member": "O*, 10 in the cell, or 9.8 a nm²", "rev-vdW-DF2": 1.71, "r²SCAN+rVV10": 1.65, "optB88-vdW": 1.81, "RPBE": 2.13}], "agreement": {"margin": 0.05, "all methods but RPBE": {"on_each_member's_sign": {"agree": 2, "disagree": 0}, "on_each_pair's_order": {"agree": 1, "disagree": 0}}, "all methods": {"on_each_member's_sign": {"agree": 2, "disagree": 0}, "on_each_pair's_order": {"agree": 1, "disagree": 0}}, "r²SCAN+rVV10 against rev-vdW-DF2": {"on_each_member's_sign": {"agree": 2, "disagree": 0}, "on_each_pair's_order": {"agree": 1, "disagree": 0}, "mean_difference": 0.015, "mean_absolute_difference_as_percent_of_the_mean_size": 4.7, "mean_absolute_difference_in_changes_between_members_as_percent_of_their_mean_size": 60.0}, "optB88-vdW against rev-vdW-DF2": {"on_each_member's_sign": {"agree": 2, "disagree": 0}, "on_each_pair's_order": {"agree": 1, "disagree": 0}, "mean_difference": 0.105, "mean_absolute_difference_as_percent_of_the_mean_size": 6.6, "mean_absolute_difference_in_changes_between_members_as_percent_of_their_mean_size": 4.0}, "RPBE against rev-vdW-DF2": {"on_each_member's_sign": {"agree": 2, "disagree": 0}, "on_each_pair's_order": {"agree": 1, "disagree": 0}, "mean_difference": 0.32, "mean_absolute_difference_as_percent_of_the_mean_size": 20.2, "mean_absolute_difference_in_changes_between_members_as_percent_of_their_mean_size": 80.0}}}]}